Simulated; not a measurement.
{"formula": "Ce2RhIr", "space_group": "P2_1/m", "property": "electric field gradients and quadrupole couplings", "method": {"name": "r²SCAN", "program": "dft", "known_error": "These runs use's own PAW data, which differ from the ground state's."}, "notes": ["The gradients are for atoms at rest. Vzz is the tensor's principal value of largest size. A coupling is the size of eQVzz/h, for the isotope's tabulated quadrupole moment Q (Stone, IAEA, INDC(NDS)-0833, 2021). A site's number counts its element's sites in the structure's order.", "Spin–orbit coupling is left out, which can move the gradients at and beside Ce and Ir. In our tests it moved some heavy elements' by next to nothing, and Bi's in Bi₂Se₃ by over half.", "The remaining notes are on the crystal's structure and ground state.", "r²SCAN leaves the 4f electron of trivalent Ce at the Fermi level, which can make an insulator a metal. A partly filled 4f shell has several states in r²SCAN, and a calculation can end in one that is up to 0.1 eV per atom above the lowest."], "caution": "Some of these results are doubtful; see the notes after them.", "values": {"sites": {"Ce1": {"Vzz_1e21_V_per_m2": null}, "Ce2": {"Vzz_1e21_V_per_m2": null}, "Rh": {"Vzz_1e21_V_per_m2": -13.0, "asymmetry": 0.45}, "Ir": {"Vzz_1e21_V_per_m2": -30.6, "asymmetry": 0.4, "Vzz_axis": "towards a neighbouring Ce", "isotope": "191Ir", "quadrupole_coupling_size_MHz": 605, "highest_NQR_line_MHz": 310}}}, "structure": {"cell": {"a": 6.014, "b": 3.99, "c": 7.637, "beta": 108.68}, "sites": [["Ce", "2e", 0.2252, 0.25, 0.4319], ["Ce", "2e", 0.2288, 0.25, 0.9323], ["Rh", "2e", 0.6959, 0.25, 0.7987], ["Ir", "2e", 0.6913, 0.25, 0.2975]], "relaxed_in": "r²SCAN", "starting_structure": "a calculated one from the Alexandria database"}, "ground_state": {"method": "r²SCAN", "program": "dft", "energy_above_hull_meV_per_atom": 0, "magnetic_order": "none"}, "notes_on_the_results": {"notes": ["In 10²¹ V/m², Vzz comes out as −4.77 (asymmetry 0.75) at Ce1 and +3.4 (asymmetry 0.71) at Ce2. That isn't given as a value, since the f shell may be partly filled, and this calculation can't be relied on for which of its orbitals are filled.", "By Löwdin's projections in the DFT code, Ir's d orbitals hold 7.98 electrons, and dxy + dx²−y² − (dxz + dyz)/2 − dz² is −0.01, with z along the axis of Vzz. These counts move charge from anions to cations, so they compare only between sites with like neighbours, and to about 0.03 electron. A positive imbalance makes Vzz more positive, but uneven p orbitals, which aren't counted, often outweigh it.", "The gradient at Ir is less sure than the known error says.", "At Rh, a coarser mesh of k-points may change the gradient by up to a quarter, or by 0.04 × 10²¹ V/m² where it is small."]}, "run_times": {"this_property": ["r²SCAN single point with electric field gradients (8 atoms, 2,288 k-points): 93 s on 16 vCPUs (Intel Xeon).", "r²SCAN single point with electric field gradients on a coarser k-mesh as a check (8 atoms, 1,008 k-points): 41 s on 4 vCPUs (AMD EPYC).", "r²SCAN single point (8 atoms, 528 k-points): 48 s on 16 vCPUs (Intel Xeon).", "Together these used 40 vCPU-minutes."]}}